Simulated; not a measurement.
{"series": "Cu on Ba's site in different crystals", "what_changes": "the host, in order of its band gap", "about": "These values are gathered from the members' own records, and the series may have further members that aren't given here. A pair of members is compared in the methods that have both. The methods disagree on it if two put it in opposite orders, each by more than any stated margin, and it's otherwise too close to tell if one is within that margin. Signs are counted likewise. A percentage is null where the mean size is within the margin. Agreement between methods doesn't show that they're right.", "quantities": [{"quantity": "the donor level, at which it stops being positive, in eV below the conduction-band bottom", "methods_and_checks": ["Each member is one guest atom in a supercell at one k-point, corrected for the cell's size, and usually by a larger cell in r²SCAN, which in narrow gaps has four. With VASP its structures were searched for in PBEsol and relaxed in r²SCAN, with rVV10 where that is named. The hybrids HSE06 and DD-RSH-CAM, in our DFT code, start mainly from those and from each other's, and r²SCAN's levels are set against HSE06's band edges, so the three aren't independent. Spin–orbit coupling is left out. Where an element has several sites, members may be on different ones. A value that isn't settled is left out, and the members' own records have further doubts. On 104 measured levels r²SCAN was 14% of the gap off on average, which passed our mark. It missed on 3d metals on a site and in Ge. On 105 measured levels HSE06 was 13% of the gap off on average, which passed our mark. It missed on 3d metals on a site, on interstitials and in Ge. On 98 measured levels DD-RSH-CAM was 16% of the gap off on average, which passed our mark. It missed on 3d metals on a site, on interstitials, in Ge, on single acceptors, on interstitial hydrogen and on 3d metals. The tests of the method as it's run here weren't blind: the calculation, and our rules for which values count, were refined after results on those cases had been seen, though nothing was fitted to them. In earlier blind tests against measurement, all three passed our mark on hydrogen and missed it on single donors, and r²SCAN passed it on 3d metals and missed it on single acceptors. A level in the gap is never negative, so the tally of signs says nothing here."], "members": [{"member": "BaTiO3 (P4mm)", "note": "The host is probably unstable at 0 K.", "r²SCAN": 1.91, "HSE06": 2.26, "DD-RSH-CAM": 3.54}, {"member": "BaTiO3 (R3m)", "r²SCAN": 2.39, "HSE06": 2.83, "DD-RSH-CAM": 4.12}], "agreement": {"margin": 0.05, "all methods": {"on_each_member's_sign": {"agree": 2, "disagree": 0}, "on_each_pair's_order": {"agree": 1, "disagree": 0}}, "HSE06 against r²SCAN": {"on_each_member's_sign": {"agree": 2, "disagree": 0}, "on_each_pair's_order": {"agree": 1, "disagree": 0}, "mean_difference": 0.395, "mean_absolute_difference_as_percent_of_the_mean_size": 18.4, "mean_absolute_difference_in_changes_between_members_as_percent_of_their_mean_size": 18.8}, "DD-RSH-CAM against r²SCAN": {"on_each_member's_sign": {"agree": 2, "disagree": 0}, "on_each_pair's_order": {"agree": 1, "disagree": 0}, "mean_difference": 1.68, "mean_absolute_difference_as_percent_of_the_mean_size": 78.1, "mean_absolute_difference_in_changes_between_members_as_percent_of_their_mean_size": 20.8}}}, {"quantity": "the acceptor level, at which it turns negative, in eV above the valence-band top", "methods_and_checks": ["Each member is one guest atom in a supercell at one k-point, corrected for the cell's size, and usually by a larger cell in r²SCAN, which in narrow gaps has four. With VASP its structures were searched for in PBEsol and relaxed in r²SCAN, with rVV10 where that is named. The hybrids HSE06 and DD-RSH-CAM, in our DFT code, start mainly from those and from each other's, and r²SCAN's levels are set against HSE06's band edges, so the three aren't independent. Spin–orbit coupling is left out. Where an element has several sites, members may be on different ones. A value that isn't settled is left out, and the members' own records have further doubts. On 104 measured levels r²SCAN was 14% of the gap off on average, which passed our mark. It missed on 3d metals on a site and in Ge. On 105 measured levels HSE06 was 13% of the gap off on average, which passed our mark. It missed on 3d metals on a site, on interstitials and in Ge. On 98 measured levels DD-RSH-CAM was 16% of the gap off on average, which passed our mark. It missed on 3d metals on a site, on interstitials, in Ge, on single acceptors, on interstitial hydrogen and on 3d metals. The tests of the method as it's run here weren't blind: the calculation, and our rules for which values count, were refined after results on those cases had been seen, though nothing was fitted to them. In earlier blind tests against measurement, all three passed our mark on hydrogen and missed it on single donors, and r²SCAN passed it on 3d metals and missed it on single acceptors. A level in the gap is never negative, so the tally of signs says nothing here."], "members": [{"member": "BaTiO3 (P4mm)", "note": "The host is probably unstable at 0 K.", "r²SCAN": 2.61, "HSE06": 2.76, "DD-RSH-CAM": 3.96}, {"member": "BaTiO3 (R3m)", "r²SCAN": 2.64, "HSE06": 2.65, "DD-RSH-CAM": 3.83}], "agreement": {"margin": 0.05, "all methods": {"on_each_member's_sign": {"agree": 2, "disagree": 0}, "on_each_pair's_order": {"agree": 0, "disagree": 0, "too_close_to_tell": 1}}, "HSE06 against r²SCAN": {"on_each_member's_sign": {"agree": 2, "disagree": 0}, "on_each_pair's_order": {"agree": 0, "disagree": 0, "too_close_to_tell": 1}, "mean_difference": 0.08, "mean_absolute_difference_as_percent_of_the_mean_size": 3.0, "mean_absolute_difference_in_changes_between_members_as_percent_of_their_mean_size": null}, "DD-RSH-CAM against r²SCAN": {"on_each_member's_sign": {"agree": 2, "disagree": 0}, "on_each_pair's_order": {"agree": 0, "disagree": 0, "too_close_to_tell": 1}, "mean_difference": 1.27, "mean_absolute_difference_as_percent_of_the_mean_size": 48.4, "mean_absolute_difference_in_changes_between_members_as_percent_of_their_mean_size": null}}}, {"quantity": "formation energy from the elements at 0 K, with the Fermi level in mid-gap, in eV", "methods_and_checks": ["The guest comes from its element at 0 K, and any atom that it replaces returns to its own, so no compound limits their chemical potentials. The Fermi level is in the middle of HSE06's gap, and each method has its own lowest charge there. The elements have r²SCAN's structures and magnetic orders in each method, but for weak moments and moves worth under 0.05 eV, and any change that r²SCAN found in a larger supercell is added in each. Unless it's noted otherwise, the r²SCAN and rev-vdW-DF2 values are VASP's, shifted by our DFT code's difference from it on single points in r²SCAN. The HSE06 value comes from the same code and supercells as its levels, with no dispersion forces. The rev-vdW-DF2 value comes from single points in VASP on r²SCAN's structures and spins, at each charge within 0.5 eV of the lowest in r²SCAN. HSE06's and rev-vdW-DF2's formation energies haven't been checked against measurements."], "members": [{"member": "BaTiO3 (P4mm)", "note": "The host is probably unstable at 0 K.", "r²SCAN": 6.49, "HSE06": 5.83, "rev-vdW-DF2": 6.73}, {"member": "BaTiO3 (R3m)", "r²SCAN": 6.9, "HSE06": 6.41, "rev-vdW-DF2": 7.09}], "agreement": {"margin": 0.1, "all methods": {"on_each_member's_sign": {"agree": 2, "disagree": 0}, "on_each_pair's_order": {"agree": 1, "disagree": 0}}, "HSE06 against r²SCAN": {"on_each_member's_sign": {"agree": 2, "disagree": 0}, "on_each_pair's_order": {"agree": 1, "disagree": 0}, "mean_difference": -0.575, "mean_absolute_difference_as_percent_of_the_mean_size": 8.6, "mean_absolute_difference_in_changes_between_members_as_percent_of_their_mean_size": 41.5}, "rev-vdW-DF2 against r²SCAN": {"on_each_member's_sign": {"agree": 2, "disagree": 0}, "on_each_pair's_order": {"agree": 1, "disagree": 0}, "mean_difference": 0.215, "mean_absolute_difference_as_percent_of_the_mean_size": 3.2, "mean_absolute_difference_in_changes_between_members_as_percent_of_their_mean_size": 12.2}}}]}